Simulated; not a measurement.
{"formula": "Cs2BaCeO4", "space_group": "P2/m", "property": "effective masses", "method": {"name": "r²SCAN without spin–orbit coupling or phonons, as the bare bands' conductivity masses, averaged over each edge's carriers at 300 K", "program": "The DFT code and BoltzTraP2 26.3.1"}, "notes": ["A carrier's mass is the harmonic mean over directions.", "The distance to the next band is the least at one k-point, among the states within 0.1 eV of the edge.", "A density-of-states mass gives the effective density of states at 300 K, and can lie under the conductivity mass where a band isn't parabolic.", "Values are capped at 50 mₑ. A heavier mass is only rough, and the interpolation's noise can make it far too light.", "Coordinates of k are in the reciprocal axes of the conventional cell.", "The remaining notes are on the crystal's structure and ground state.", "The gap in r²SCAN is typically 20 to 30% too narrow, by our tests."], "caution": "Some of these results are doubtful; see the notes after them.", "values": {"electron_mass_mₑ": 39, "electron_masses_by_direction_mₑ": {"along b": 17, "at 11° from the normal to the ab plane": "over 50", "at 11° from a": "over 50"}, "electron_density_of_states_mass_mₑ": 21, "effective_density_of_conduction_states_at_300_K_per_cm3": 2.4e+21, "conduction_bottom_at": "zone-boundary point k = (0.5, 0, −0.5)", "distance_to_the_next_conduction_band_eV": 0.02, "hole_mass_mₑ": 1.7, "hole_masses_by_direction_mₑ": {"at 4° from [10−1]": 0.62, "along [101]": 6.0, "along b": 25}, "hole_density_of_states_mass_mₑ": 4.0, "effective_density_of_valence_states_at_300_K_per_cm3": 2e+20, "valence_top_at": "Γ", "distance_to_the_next_valence_band_eV": 0.23}, "structure": {"cell": {"a": 6.682, "b": 3.763, "c": 7.237, "beta": 108.98}, "sites": [["Cs", "1a", 0, 0, 0], ["Cs", "1e", 0.5, 0.5, 0], ["Ba", "1f", 0, 0.5, 0.5], ["Ce", "1g", 0.5, 0, 0.5], ["O", "2m", 0.282, 0, 0.6684], ["O", "2n", 0.3024, 0.5, 0.3256]], "relaxed_in": "r²SCAN", "starting_structure": "a calculated one from the Alexandria database"}, "ground_state": {"method": "r²SCAN", "program": "dft", "energy_above_hull_meV_per_atom": 21, "magnetic_order": "none"}, "notes_on_the_results": {"notes": ["Electrons, whose edge lies at the zone-boundary point k = (0.5, 0, −0.5): 17.2 mₑ along b, 88 at 11° from the normal to the ab plane and 130 at 11° from a, with a harmonic mean of 38.9. Their density-of-states mass, with all bands and valleys, is 21.0 mₑ. At the edge's own wavevector, the next band lies 0.16 eV higher. Among the states within 0.1 eV of the edge, that vertical distance falls to about 0.02 eV.", "HSE06 puts the conduction bottom at zone-boundary point k = (0.5, 0.5, −0.5), so the electrons' masses may differ from these.", "The conduction band may be cerium's 4f, which r²SCAN misplaces.", "The remaining notes are on the crystal's structure and ground state.", "The crystal lies 21 meV per atom above another structure of this formula, one from our own calculations in space group C2/m."], "on_the_method": {"known_error": "We have no test on bands as narrow as its electrons', whose masses depend strongly on the functional, and whose real carriers often hop as small polarons."}}, "run_times": {"this_property": ["r²SCAN single point with band energies (8 atoms, 54 k-points, bands at 91 k-points): 18 s on 4 vCPUs (Intel Xeon).", "r²SCAN single point with band energies, 4 runs (8 atoms, 54 k-points): from 6 s (bands at 298 k-points) to 8 s (bands at 320 k-points) on 16 vCPUs (Intel Xeon), summing to 28 s.", "BoltzTraP2, band interpolation and Boltzmann transport (8 atoms, 9 bands, 610 irreducible k-points): 11 s on 4 vCPUs (Intel Xeon).", "Together these used 9.4 vCPU-minutes."]}}